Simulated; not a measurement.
{"formula": "Ag2Te3", "space_group": "Immm", "property": "band gap", "method": {"name": "HSE06, without phonons or spin–orbit coupling, but for the values that name the coupling", "program": "dft", "known_error": "In our tests HSE06 closed several narrow gaps, of up to 0.3 eV, and an optical one of 0.75 eV. A zero can also be false where the real crystal has a lower symmetry."}, "notes": ["The calculation keeps the crystal's symmetry, so it could miss a gap that needs orbitals or charges to order, or atoms to pair."], "values": {"band_gap_eV": 0.0, "band_gap_with_spin_orbit_eV": 0.0}, "structure": {"cell": {"a": 3.206, "b": 8.689, "c": 10.132}, "sites": [["Ag", "4g", 0, 0.2742, 0], ["Te", "2b", 0, 0.5, 0.5], ["Te", "4j", 0.5, 0, 0.3083]], "relaxed_in": "r²SCAN+rVV10", "starting_structure": "a calculated one from the Alexandria database"}, "ground_state": {"method": "r²SCAN+rVV10", "program": "dft", "energy_above_hull_meV_per_atom": 97, "band_gap_eV": 0.0, "band_gap_with_spin_orbit_eV": 0.0, "magnetic_order": "none"}, "notes_on_the_results": {"notes": ["When HSE06 is made self-consistent with spin–orbit coupling, there is still no gap."]}, "run_times": {"this_property": ["HSE06 single point with band energies (5 atoms, 135 k-points, bands at 10 k-points): 20 s on 16 vCPUs (AMD EPYC).", "HSE06 single point (5 atoms, 135 k-points): 10 s on 16 vCPUs (AMD EPYC).", "r²SCAN+SOC single point with band energies (5 atoms, 192 k-points, with a search for the band edges over many further k-points): 10 s on 16 vCPUs (AMD EPYC).", "HSE06+SOC single point with band energies (5 atoms, 135 k-points, bands at 4 k-points): 2.4 min on 16 vCPUs (AMD EPYC).", "r²SCAN single point, 2 runs (5 atoms): 5 s (81 k-points) and 14 s (648 k-points) on 4 vCPUs (AMD EPYC).", "r²SCAN single point with band energies (5 atoms, 288 k-points, bands at 262 k-points): 23 s on 4 vCPUs (AMD EPYC).", "Together these used 51 vCPU-minutes."]}}